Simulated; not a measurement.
{"formula": "Sr2SnO4", "space_group": "I4/mmm", "property": "point defect", "of": {"defect": "O vacancy", "site": ["O", "4e", 0, 0, 0.1633]}, "method": {"name": "HSE06 supercell at one k-point, with the atoms held where r²SCAN left them after a search in PBEsol, and corrected for its size", "program": "VASP 6.6.1, with our DFT code for the band gap and the permittivities, and pydefect 0.10.1 for the correction", "known_error": "Seven anion vacancies' levels were 0.5 eV from measured ones on average."}, "notes": ["VASP then ran HSE06 on three of the defect's structures and on the perfect cell, with the atoms held. Those are the states that were stable in r²SCAN or might become so, and the hybrid hasn't tested any other charge. The valence-band top is the perfect cell's highest level, moved by r²SCAN's step from its k-point to the true top, and the gap of 4.5 eV is HSE06's by our DFT code. These values leave out spin–orbit coupling, which hardly changes the ground state's gap.", "The remaining notes are on the crystal's structure and ground state.", "The gap in r²SCAN is typically 20 to 30% too narrow, by our tests."], "caution": "Some of these results are doubtful; see the notes after them.", "structure": {"cell": {"a": 4.057, "c": 12.622}, "sites": [["Sr", "4e", 0, 0, 0.3537], ["Sn", "2a", 0, 0, 0], ["O", "4c", 0, 0.5, 0], ["O", "4e", 0, 0, 0.1633]], "relaxed_in": "r²SCAN", "starting_structure": "a calculated one from the Materials Project"}, "values": {"host_band_gap_eV": 4.51, "stable_charges": [2, 0], "further_charges_may_be_stable": true, "transition_levels": [{"charges": "+2/0", "above_valence_band_eV": 2.88, "below_conduction_band_eV": 1.62}]}, "ground_state": {"method": "r²SCAN", "program": "our DFT code", "energy_above_hull_meV_per_atom": 6, "magnetic_order": "none"}, "notes_on_the_results": {"notes": ["Charges from +2 to 0 were calculated, in a supercell of 63 atoms whose images lie 10.7 Å apart. There, at one mean-value k-point, away from Γ, VASP relaxed eight defect structures with PBEsol, and then, with r²SCAN, the best at each charge that the defect held. A relaxation stops, often at its first step in the second functional, once it is predicted to gain under 4 meV more in the first or 8 meV in the second, and that gain is counted. One that runs out of steps may have up to 50 meV left. The size correction (after Kumagai and Oba) uses a static permittivity of 12 to 28 by axis. Of two sites it is on the one that is lowest at a charge of +2, by 0.56 eV in PBEsol. Its other charges were started only there, and on another site its levels may differ.", "As the Fermi level rises through the gap, the defect's charge goes from +2 to 0. (+2/0) lies 2.88 eV above the valence-band top and 1.62 eV below the conduction-band bottom. It takes more than one electron at once, but there the charge +1 lies 0.09 eV higher, so near that a negative U isn't shown. No negative state was found to be stable in the gap.", "Counting from the valence-band top, the study from r²SCAN's energies, in the same gap, has (+2/0) at 2.83 eV.", "At a charge of +2, its nearest Sn (at first 2.06 Å away) moves by under 0.05 Å on average, and its nearest Sr (at first 2.40 Å away) moves about 0.15 Å outwards. At a charge of 0, its nearest Sn (at first 2.06 Å away) moves about 0.9 Å inwards, and its nearest Sr (at first 2.40 Å away) moves about 0.05 Å outwards.", "No run was made at a negative charge, since the search stops where PBEsol shows no level of the defect's own for more electrons, so such a state isn't ruled out.", "HSE06 often makes so wide a gap too narrow, by a few tenths of an eV or, in the widest, by over 2 eV, so levels may lie further from one edge or both than is given, and one just inside the true gap may be missed.", "The remaining notes are on the crystal's structure and ground state.", "The crystal lies 6 meV per atom above another structure of this formula, one from the Materials Project in space group P4_2/ncm."]}, "run_times": {"this_property": ["Our DFT code, r²SCAN single point (7 atoms, 100 k-points): 3 s on 4 vCPUs (AMD EPYC).", "Our DFT code, HSE06 single point with band energies (7 atoms, 75 k-points, bands at 2 k-points): 16 s on 16 vCPUs (AMD EPYC).", "Our DFT code, r²SCAN single point with band energies (7 atoms, 243 k-points, bands at 4 k-points): 4 s on 4 vCPUs (AMD EPYC).", "Our DFT code, r²SCAN DFPT Γ-point phonons, permittivity and Born charges with their ground state (7 atoms, 100 k-points, further k-points of its own for the field's response): 16 s on 4 vCPUs (AMD EPYC).", "pydefect, finite-size charge corrections, 9 runs: 2 to 3 s each on 4 vCPUs, summing to 21 s.", "Its runs, timed or not, include those on the perfect crystal, and the semilocal search for the defect's structures."]}}